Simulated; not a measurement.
{"formula": "Fr2MoI6", "space_group": "Fm-3m", "property": "orbital make-up of the electronic states", "method": {"name": "r²SCAN+U+rVV10 (U = 2.7 eV on Mo), with Löwdin's projections of the states", "program": "our DFT code", "known_error": "In our tests on eleven compounds of Cr to Ni, VASP's U, which acts on other orbitals than our DFT code's, gave the d states 1 to 9 points more of the valence edge, in one made the lowest empty state another band's, and moved the d states' centre up by up to 0.4 eV and the anion's p down by up to 0.6 in the five where those were compared, while another choice of orbitals often changes a share by 10 to 60% of itself."}, "notes": ["Our DFT code projects the states on free atoms' orbitals, made orthogonal by Löwdin's method, and our own script averages over energy, so counts and shares are approximate.", "A shell's centre is the mean energy of the middle 80% of its filled states, over all its element's atoms, and its marks are the means around their 10% and 90% points. Its count includes its share of the bonds, so a formally empty shell has one too.", "Energies are from the Fermi level, and states are counted down to −17 eV. A shell may have gaps between its marks, so its centre is a mean and needn't be a level. Weight in a distant band can pull a mark far out, and the centre too.", "The U lowers the filled states of the shell that it acts on and raises the empty ones, so these figures depend on its size.", "Densities of states are of both spins, and are converged to about 5%, except beside narrow peaks and in dips. Those at the Fermi level are averaged over about 0.1 eV, so beside a steep edge they take in its tail.", "The empty d shell of Fr isn't projected on, though those of Ca, Sr and Ba are. So the other atoms' figures take in part of that weight, and can read up to about a fifth higher than they would beside one of those three.", "The rest of the states lies in shells that aren't named, such as most elements' outer s, or in no orbital, as between the atoms. Most metals' empty p shells aren't projected on, so their neighbours' counts and shares take in part of that weight.", "These states are calculated without spin–orbit coupling, which would split I 5p.", "The remaining notes are on the crystal's structure and ground state.", "Nearly all the compounds of Fr from which the hull is built are copies of like elements' compounds, so a missing competing phase is likelier than usual.", "r²SCAN+U+rVV10 can choose the wrong magnetic order, or give one to a crystal that really has none."], "caution": "The crystal's structure or ground state is in some doubt; see the notes after the results.", "values": {"filled_shells": {"Mo 4d": {"electrons_per_atom": 4.8, "centre_eV": -2.31, "lower_mark_eV": -4.2, "upper_mark_eV": -0.4}, "I 5p": {"electrons_per_atom": 5.4, "centre_eV": -1.27, "lower_mark_eV": -2.8, "upper_mark_eV": -0.2}}, "states_at_the_fermi_level_per_eV_per_atom": 1.26, "mean_states_per_eV_per_atom_in_ranges_from_the_fermi_level": {"−1.5 to 0 eV": 1.48, "−0.3 to 0 eV": 2.14, "0 to 0.3 eV": 0.39, "0 to 1.5 eV": 0.077}, "shares_at_the_fermi_level_percent": {"I 5p": 94, "Mo 4d": 5, "the rest": 1}, "states_at_the_fermi_level_per_eV_per_atom_of_its_element": {"Mo 4d": 0.53, "I 5p": 1.78}}, "structure": {"cell": {"a": 11.504}, "sites": [["Fr", "8c", 0.25, 0.25, 0.25], ["Mo", "4a", 0, 0, 0], ["I", "24e", 0.2458, 0, 0]], "relaxed_in": "r²SCAN+U+rVV10 (U = 2.7 eV on Mo)", "starting_structure": "a guess, made by putting other elements into another crystal's structure, with its cell estimated from like compounds, by learned potentials and a fit to DFT's volumes"}, "ground_state": {"method": "r²SCAN+U+rVV10", "program": "our DFT code", "energy_above_hull_meV_per_atom": 50, "magnetic_order": "antiferromagnetic"}, "notes_on_the_results": {"notes": ["Within 1.5 eV of the Fermi level the density of states, per eV and atom and averaged over about 0.1 eV, is highest (2.22) at −0.10 eV. It stays above half of that from −1.28 to +0.03 eV. Within 1.5 eV of the Fermi level it is lowest (0.000) at +1.40 eV.", "The remaining notes are on the crystal's structure and ground state.", "The electrons with a U may settle in several states, and this is the lowest that a search found in this cell.", "The crystal comes out as a metal with its U, which suits insulators: a U favours moments, and an order of charges or orbitals that would open a gap can be missed.", "Spin–orbit coupling takes the ground state's density of states at the Fermi level from 1.26 to 0.83 per eV per atom. So large a change may come from a sharp peak, and is then unreliable."]}, "run_times": {"this_property": ["Our DFT code, r²SCAN+U+rVV10 single point with density of states (18 atoms, 75 k-points, 384-point k-mesh for the density of states, spin-polarised): 3.5 min on 16 vCPUs (Intel Xeon)."]}}